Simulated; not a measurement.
{"formula": "MnPO4", "space_group": "Pnma", "property": "surface energy and band edges", "of": {"face": "(1 0 1)", "termination": "2 O, with O at 0.34 Å beneath it as cut"}, "method": {"name": "r²SCAN+U (U = 1.7 eV on Mn) on a slab", "program": "dft", "known_error": "Magnets with a gap are untested, and on ten faces of other crystals ionisation energies were on average 0.8 eV too low in r²SCAN and 0.4 eV off in HSE06, and up to 1.7 and 1.1 too low. No slab in those tests had a U."}, "notes": ["The slab was started in the crystal's magnetic order, and no other was tried at the face.", "The band edges are the crystal's own, and leave out the face's states in the gap.", "The moments are sizes, for each element's outermost atoms, however deep those lie. Each is within a sphere whose radius is about 0.4 of its atom's shortest bond, so a change in that bond at the face changes the value by that alone.", "The cut breaks 9.3 Mn–O (1.86 to 2.32 Å) bonds per nm², for the two new faces together.", "The slab is bare and stoichiometric. A learned potential (PET-OMat) chose its cut and starting positions, from which r²SCAN+U relaxed it, with its middle held. A reconstruction may have been missed.", "The remaining notes are on the crystal's structure and ground state.", "In our tests on oxides, the gap in r²SCAN with a U missed measured ones by 0.5 eV on average, and was about as often too wide as too narrow.", "r²SCAN+U can choose the wrong magnetic order, or give one to a crystal that really has none."], "caution": "Some of these results are doubtful; see the notes after them.", "values": {"surface_energy_J_per_m2": 0.66, "ionisation_energy_eV": 8.06, "electron_affinity_eV": 6.57, "gap_at_face_eV": 0.63, "filled_surface_states_above_valence_top_eV": 0.23, "empty_surface_states_below_conduction_bottom_eV": 0.62, "tensile_surface_stress_averaged_over_directions_N_per_m": 0.4, "outer_atoms_move_out_from_slab_middle_A": {"O": -0.1}, "moment_within_spheres_of_topmost_atoms_μB": {"Mn": 3.4}, "their_moment_within_spheres_in_the_crystal_μB": {"Mn": 3.3}}, "structure": {"cell": {"a": 9.681, "b": 5.941, "c": 4.812}, "sites": [["Mn", "4c", 0.2133, 0.25, 0.0839], ["P", "4c", 0.4023, 0.25, 0.6013], ["O", "4c", 0.0583, 0.25, 0.8505], ["O", "4c", 0.3773, 0.25, 0.2874], ["O", "8d", 0.1673, 0.5476, 0.2478]], "relaxed_in": "r²SCAN+U (U = 1.7 eV on Mn)", "starting_structure": "a calculated one from the Open Quantum Materials Database", "slab": {"atoms": 120, "thickness_A": 21.5, "surface_cell": {"a": 5.94, "b": 10.81, "gamma": 90.0}}}, "ground_state": {"method": "r²SCAN+U", "program": "dft", "energy_above_hull_meV_per_atom": 16, "magnetic_order": "antiferromagnetic"}, "notes_on_the_results": {"notes": ["A calculation of the band edges in HSE06 failed.", "In the slab's middle, the orbitals that have a U started from the crystal's own filling. Near its faces they went on from a thinner slab's, which had started from that too. The free atoms were slightly shaken. Some or all of the outer Mn ions ended in another filling than the crystal's. The outer ions' other fillings weren't searched, and one may lie lower.", "The remaining notes are on the crystal's structure and ground state.", "The crystal lies 16 meV per atom above another structure of this formula, one built by analogy with a form of MnAsO₄, in space group P2_1/c."]}, "run_times": {"this_property": ["The learned potential PET-OMat, first guess at the structure, which DFT may not use (24 atoms): 8 s on 4 vCPUs (Intel Xeon).", "The learned potential PET-OMat, screening and relaxations of candidate slabs, 4 runs: from 2.9 min (at most 96 atoms, 1 face) to 6.9 min (at most 96 atoms, 12 faces) on 16 vCPUs, summing to 18 min.", "r²SCAN+U relaxation in a fixed cell, 11 runs (spin-polarised): from 34 s (24 atoms, 48 k-points, 6 steps) to 8.4 min (120 atoms, 12 k-points, cell with vacuum, 8 steps) on 16 vCPUs (AMD EPYC), summing to 27 min.", "r²SCAN+U single point, 12 runs (spin-polarised): from 14 s (24 atoms, 75 k-points) to 4.5 min (120 atoms, 15 k-points, cell with vacuum) on 16 vCPUs (AMD EPYC), summing to 19 min.", "r²SCAN+U single point, 2 runs (24 atoms, spin-polarised): 38 s (50 k-points) and 45 s (48 k-points) on 4 vCPUs (AMD EPYC).", "r²SCAN+U single point with band energies, 3 runs (bands at 22 k-points, spin-polarised, cell with vacuum): from 2.8 min (72 atoms, 15 k-points) to 8.6 min (120 atoms, 15 k-points) on 16 vCPUs (AMD EPYC), summing to 17 min.", "r²SCAN+U single point with band energies (24 atoms, 32 k-points, bands at 1 k-point, spin-polarised): 26 s on 4 vCPUs (AMD EPYC).", "HSE06 single point (24 atoms, 32 k-points, spin-polarised): 46 s on 16 vCPUs (AMD EPYC).", "HSE06 single point (48 atoms, 6 k-points, spin-polarised, cell with vacuum): 45 min on 16 vCPUs (AMD EPYC).", "HSE06 single point (72 atoms, 8 k-points, spin-polarised, cell with vacuum): 94 min on 32 vCPUs (AMD EPYC).", "HSE06 single point, unfinished (72 atoms, 6 k-points, spin-polarised, cell with vacuum): 6.7 h on 16 vCPUs (AMD EPYC).", "Together these used 191 vCPU-hours.", "These runs were for 3 cuts of its faces together."]}}